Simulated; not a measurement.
{"reaction": "[Mg(NEtMe)2]2 → 2 Mg(NEtMe)2", "what": "Splitting the dimer of bis(ethylmethylamido)magnesium, in the gas", "ligands": {"NEtMe": "ethylmethylamido"}, "about": "Each species is calculated as one uncharged molecule in vacuum, in its lowest form found, whatever its form in a real solid, liquid or vapour. Molecules are chosen to fill series, and some have never been made.", "series": ["Splitting the dimer of M(NEtMe)2, in the gas", "Splitting the dimer of MgZ2, in the gas"], "method": {"program": "The DFT code, in Gaussian basis sets, with all electrons and scalar relativity (X2C).", "structures": "Shapes, conformers and spins were searched with the learned potential OrbMol-v2. The lowest few of each spin were then relaxed in PBE0-D3(BJ), which also gave the harmonic vibrations. That used x2c-TZVPPall on C and H, and the energies' basis on other atoms.", "energies": "Single points on those structures, each with a search for lower electronic states, in x2c-TZVPPall (quadruple zeta from K on) with added diffuse functions, and with no counterpoise correction. Open shells are unrestricted, and so is a singlet where that lowers it. Each species has the spin that is lowest in ωB97M-V, which is the main method. ωB97M(2) is a double hybrid.", "thermal_terms": "An ideal gas at 1 bar, of rigid rotors with PBE0-D3(BJ)'s unscaled harmonic vibrations. The entropy of modes under about 100 cm⁻¹ is damped by Grimme's formula. Only one conformer counts, so entropies and free energies of floppy molecules are rough. All the methods share these terms, and the spin–orbit shift.", "charges_and_bond_orders": "Intrinsic charges and spin populations come from the DFT code's own form of intrinsic atomic orbitals, and bond orders are Wiberg–Mayer indices in similar orbitals.", "spin_orbit_coupling": "Only degenerate radicals' first-order lowering is counted, from their PBE0 orbitals, or for a free atom from the DFT code's built-in PBE atom."}, "check_against_measurements": "This reaction counts as unchecked, as the check had too few cases like it. On 20 measured enthalpies of splitting dimers (halides of Li, Na, K, Al, Ga, In, Sn and Fe, and Al2Me6), ωB97M-V is off by a mean of 5 kJ/mol (3.1%), and passes the marks that were set beforehand.", "check_of_the_search": "Of 139 random reactions that were searched again, with 2.5 times the effort and other random starts, 0 of 263 species and 2 of 32 saddles came out over 4 kJ/mol lower. The largest fall in a barrier was 41 kJ/mol (13%). The reaction enthalpies moved by a mean of 0.1 kJ/mol (0.04%). That leaves out 1 whose repeat hadn't ended.", "products_less_reactants": {"enthalpy_at_298_K_kJ_per_mol": {"ωB97M-V": 252.6, "PBE0-D3(BJ)": 255.8, "r²SCAN-D4": 248.2, "ωB97M(2)": 253.2}, "agreement": "The 4 values agree on its sign. They span 8 kJ/mol, or 3% of ωB97M-V's.", "its_parts_kJ_per_mol": {"ωB97M-V electronic energy": 262.1, "spin–orbit shift": 0.0, "PBE0-D3(BJ) zero-point energy": -11.0, "heating to 298 K": 1.5}, "PBE0-D3(BJ)_entropy_at_298_K_J_per_mol_K": 211, "ωB97M-V_Gibbs_energy_at_1_bar_kJ_per_mol": {"298 K": 190, "500 K": 146, "700 K": 103}, "D3(BJ)_dispersion's_part_of_PBE0's_value_kJ_per_mol": 43.4}, "ceilings_on_the_rate": {"method": "A rough ceiling, as no path was searched: the equilibrium constant, times the rate at which the two products would rejoin if every collision of hard spheres 5 Å across did so, and at most kT/h. A barrier to rejoining, a change of spin or the need to line up makes the real rate lower, perhaps by powers of ten. It's the forward rate alone, in the high-pressure limit, so a small molecule at a reactor's pressure can be far slower, and a surface far faster. The rates aren't checked against measurements, and an error of 10 kJ/mol changes one 8-fold at 300 °C. The methods share their entropies, whose error can be tenfold too, and isn't in the spread.", "200 °C": {"log10_of_the_rate_per_s": {"ωB97M-V": -7.4, "PBE0-D3(BJ)": -7.7, "r²SCAN-D4": -6.9, "ωB97M(2)": -7.4}, "spread_across_methods_in_powers_of_ten": 0.8, "in_ωB97M-V": {"set_by": "the products' parting", "ΔH_kJ_per_mol": 250, "log10_of_the_prefactor_of_exp(−ΔH/RT)_per_s": 20.3}}, "300 °C": {"log10_of_the_rate_per_s": {"ωB97M-V": -2.5, "PBE0-D3(BJ)": -2.8, "r²SCAN-D4": -2.1, "ωB97M(2)": -2.6}, "spread_across_methods_in_powers_of_ten": 0.7, "in_ωB97M-V": {"set_by": "the products' parting", "ΔH_kJ_per_mol": 249, "log10_of_the_prefactor_of_exp(−ΔH/RT)_per_s": 20.2}}, "400 °C": {"log10_of_the_rate_per_s": {"ωB97M-V": 0.9, "PBE0-D3(BJ)": 0.6, "r²SCAN-D4": 1.2, "ωB97M(2)": 0.8}, "spread_across_methods_in_powers_of_ten": 0.6, "in_ωB97M-V": {"set_by": "the products' parting", "ΔH_kJ_per_mol": 247, "log10_of_the_prefactor_of_exp(−ΔH/RT)_per_s": 20.1}}}, "species": [{"species": "[Mg(NEtMe)2]2", "name": "bis(ethylmethylamido)magnesium dimer", "formula": "C12H32Mg2N4", "spin": "singlet", "starts_relaxed": {"by the learned potential": 88, "by DFT, until clearly higher": 1}, "in_PBE0-D3(BJ)": {"bonds_to_the_centre": [{"ligand": "NEtMe", "count": 2, "distances_Å": {"Mg–N": 1.915}, "bond_order": 0.37, "relaxed_force_constant_N_per_m": 242, "ligand's_intrinsic_charge_e": -0.8}, {"ligand": "NEtMe", "count": 2, "binds": "bridging", "distances_Å": {"Mg–N": [2.071, 2.084]}, "sum_of_those_bonds'_orders": 0.43, "ligand's_intrinsic_charge_e": -0.76}], "angles_degrees": {"N–Mg–N": [93, 126, 141]}, "distance_between_the_centres_Å": 2.857, "bond_order_between_the_centres": 0.0, "centre's_charge_e": {"intrinsic": 1.55, "Bader": 1.68}, "dipole_moment_D": 0.01, "highest_filled_level_eV": -5.02, "orbital_gap_eV": 4.63, "zero_point_energy_kJ_per_mol": 1154.4, "entropy_at_298_K_J_per_mol_K": 731, "strongest_harmonic_infrared_bands_[cm⁻¹,km/mol]": [[597, 187], [1266, 185], [2904, 444], [2921, 523], [2970, 182]], "atoms_Å": "Mg 0.000 0.000 0.000; C 1.696 1.980 -1.761; C 2.510 1.546 -0.559; N 1.791 0.622 0.266; C 2.584 0.196 1.385; H 0.766 2.466 -1.447; H 1.439 1.120 -2.387; H 2.243 2.690 -2.385; H 3.459 1.105 -0.916; H 2.809 2.446 0.011; H 2.036 -0.517 2.010; H 2.883 1.032 2.042; H 3.520 -0.304 1.079; C -1.817 0.354 2.633; C -1.172 -1.014 2.544; N -0.981 -1.426 1.162; C -0.361 -2.742 1.123; H -2.806 0.370 2.157; H -1.198 1.127 2.162; H -1.964 0.657 3.670; H -0.211 -0.992 3.081; H -1.796 -1.744 3.084; H -0.213 -3.076 0.092; H 0.624 -2.753 1.612; H -0.973 -3.505 1.627; Mg -2.623 -1.131 -0.066; C -0.805 -1.486 -2.697; C -1.450 -0.118 -2.610; N -1.642 0.295 -1.228; C -2.261 1.611 -1.191; H -1.425 -2.259 -2.227; H 0.184 -1.502 -2.221; H -0.658 -1.790 -3.734; H -0.825 0.611 -3.150; H -2.411 -0.140 -3.147; H -2.409 1.947 -0.159; H -3.247 1.621 -1.678; H -1.650 2.373 -1.695; C -4.322 -3.104 1.699; C -5.133 -2.675 0.494; N -4.414 -1.755 -0.334; C -5.206 -1.331 -1.455; H -4.067 -2.240 2.323; H -3.390 -3.589 1.389; H -4.868 -3.811 2.325; H -5.432 -3.577 -0.072; H -6.083 -2.231 0.848; H -4.656 -0.621 -2.083; H -5.507 -2.168 -2.108; H -6.140 -0.828 -1.150"}}, {"species": "Mg(NEtMe)2", "name": "bis(ethylmethylamido)magnesium", "formula": "C6H16MgN2", "spin": "singlet", "starts_relaxed": {"by the learned potential": 32, "by DFT, until clearly higher": 3}, "in_PBE0-D3(BJ)": {"bonds_to_the_centre": [{"ligand": "NEtMe", "count": 2, "distances_Å": {"Mg–N": 1.904}, "bond_order": 0.38, "relaxed_force_constant_N_per_m": 254, "ligand's_intrinsic_charge_e": -0.8}], "angles_degrees": {"N–Mg–N": [180]}, "centre's_charge_e": {"intrinsic": 1.59, "Bader": 1.68}, "dipole_moment_D": 0.04, "highest_filled_level_eV": -5.18, "orbital_gap_eV": 4.69, "zero_point_energy_kJ_per_mol": 571.7, "entropy_at_298_K_J_per_mol_K": 471, "strongest_harmonic_infrared_bands_[cm⁻¹,km/mol]": [[1225, 187], [1253, 143], [2919, 386], [2931, 439], [2954, 114]], "atoms_Å": "Mg 0.000 0.000 0.000; C 1.951 1.208 1.603; C 0.665 1.926 1.967; N -0.436 1.405 1.210; C -1.674 2.056 1.523; H 2.187 1.339 0.538; H 1.877 0.134 1.823; H 2.812 1.579 2.159; H 0.803 3.009 1.792; H 0.497 1.823 3.055; H -1.953 1.948 2.585; H -1.645 3.140 1.317; H -2.497 1.643 0.933; C -1.919 -1.098 -1.712; C -0.651 -1.870 -2.024; N 0.435 -1.406 -1.210; C 1.655 -2.111 -1.471; H -1.787 -0.025 -1.912; H -2.769 -1.422 -2.314; H -2.213 -1.232 -0.661; H -0.845 -2.947 -1.870; H -0.428 -1.762 -3.101; H 2.468 -1.739 -0.840; H 1.569 -3.194 -1.280; H 1.989 -2.006 -2.518"}}], "notes_on_the_results": {"remarks": ["The dimer is bridged by 2 NEtMe."]}, "run_times": ["search over shapes, conformers and spins, with the learned potential OrbMol-v2, 2 runs (25 to 50 atoms): 127 to 1,370 s each on 4 vCPUs (AMD EPYC).", "PBE0-D3(BJ) relaxations and vibrations, in the DFT code (50 atoms): 468 s on 32 vCPUs (AMD EPYC).", "single points in four functionals, with PBE0's charges and bond orders, in the DFT code (50 atoms): 254 s on 32 vCPUs (AMD EPYC).", "PBE0-D3(BJ) relaxations and vibrations, in the DFT code (25 atoms): 263 s on 8 vCPUs (AMD EPYC).", "single points in four functionals, with PBE0's charges and bond orders, in the DFT code (25 atoms): 102 s on 8 vCPUs (AMD EPYC)."]}